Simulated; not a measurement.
{"series": "Ions by the loss of OH2 from Hf(OH2)X4, in the gas", "what_changes": "the ligand X", "about": "These values are gathered from the members' own records, and the series may have further members that aren't given here. A pair of members is compared in the methods that have both. The methods disagree on it if two put it in opposite orders, each by more than any stated margin, and it's otherwise too close to tell if one is within that margin. Signs are counted likewise. A percentage is null where the mean size is within the margin. Agreement between methods doesn't show that they're right.", "quantities": [{"quantity": "the threshold at 0 K of dissociative ionisation, in eV", "methods_and_checks": ["A threshold is the least energy that an electron has to bring for the parts at rest, with no barrier or resonance calculated, and a negative one means that the step gives out energy. Single points in PySCF, in a triple-zeta basis with diffuse functions (quadruple zeta for CCSD(T)), on ωB97X-D3(BJ) structures, with a shared spin–orbit shift and, unless the value is vertical, zero-point energy. A member may never have been made. Each ion has the lowest form that any start reached. Other isomers weren't searched for, and may lie lower. The check that follows covers only the members that are marked as within it. On 16 measured thresholds of dissociative ionisation (of halomethanes, three hydrides and three carbonyls), ωB97M-V is off by a mean of 0.25 eV (2.1%), which passes the limit of 3% that was set beforehand, as do its trends."], "members": [{"member": "e⁻ + HfF4(OH2) → HfF4⁺ + H2O + 2 e⁻ (X = F)", "ωB97M-V": 14.79, "PBE0-D3(BJ)": 14.55, "r²SCAN-D4": 14.46, "B2GP-PLYP-D3(BJ)": 15.01, "CCSD(T)": 15.08}, {"member": "e⁻ + HfCl4(OH2) → HfCl4⁺ + H2O + 2 e⁻ (X = Cl)", "ωB97M-V": 12.06, "PBE0-D3(BJ)": 11.82, "r²SCAN-D4": 11.82, "B2GP-PLYP-D3(BJ)": 12.05, "CCSD(T)": 12.14}, {"member": "e⁻ + Hf(OMe)4(OH2) → Hf(OMe)4⁺ + H2O + 2 e⁻ (X = OMe, methoxo)", "ωB97M-V": 9.56, "PBE0-D3(BJ)": 9.31, "r²SCAN-D4": 9.2, "B2GP-PLYP-D3(BJ)": 9.59}], "agreement": {"margin": 0.05, "all methods": {"on_each_member's_sign": {"agree": 3, "disagree": 0}, "on_each_pair's_order": {"agree": 3, "disagree": 0}}, "PBE0-D3(BJ) against ωB97M-V": {"on_each_member's_sign": {"agree": 3, "disagree": 0}, "on_each_pair's_order": {"agree": 3, "disagree": 0}, "mean_difference": -0.243, "mean_absolute_difference_as_percent_of_the_mean_size": 2.0, "mean_absolute_difference_in_changes_between_members_as_percent_of_their_mean_size": 0.2}, "r²SCAN-D4 against ωB97M-V": {"on_each_member's_sign": {"agree": 3, "disagree": 0}, "on_each_pair's_order": {"agree": 3, "disagree": 0}, "mean_difference": -0.31, "mean_absolute_difference_as_percent_of_the_mean_size": 2.6, "mean_absolute_difference_in_changes_between_members_as_percent_of_their_mean_size": 2.3}, "B2GP-PLYP-D3(BJ) against ωB97M-V": {"on_each_member's_sign": {"agree": 3, "disagree": 0}, "on_each_pair's_order": {"agree": 3, "disagree": 0}, "mean_difference": 0.08, "mean_absolute_difference_as_percent_of_the_mean_size": 0.7, "mean_absolute_difference_in_changes_between_members_as_percent_of_their_mean_size": 4.4}, "CCSD(T) against ωB97M-V": {"on_each_member's_sign": {"agree": 2, "disagree": 0}, "on_each_pair's_order": {"agree": 1, "disagree": 0}, "mean_difference": 0.185, "mean_absolute_difference_as_percent_of_the_mean_size": 1.4, "mean_absolute_difference_in_changes_between_members_as_percent_of_their_mean_size": 7.7}}}, {"quantity": "the threshold at 0 K of dissociative attachment, with the electron on what remains, in eV", "methods_and_checks": ["A threshold is the least energy that an electron has to bring for the parts at rest, with no barrier or resonance calculated, and a negative one means that the step gives out energy. Single points in PySCF, in a triple-zeta basis with diffuse functions (quadruple zeta for CCSD(T)), on ωB97X-D3(BJ) structures, with a shared spin–orbit shift and, unless the value is vertical, zero-point energy. A member may never have been made. Each ion has the lowest form that any start reached. Other isomers weren't searched for, and may lie lower. Thresholds of attachment aren't checked against measurements."], "members": [{"member": "e⁻ + HfF4(OH2) → HfF4⁻ + H2O (X = F)", "ωB97M-V": 0.37, "PBE0-D3(BJ)": 0.28, "r²SCAN-D4": 0.31, "B2GP-PLYP-D3(BJ)": 0.36, "CCSD(T)": 0.33}, {"member": "e⁻ + HfCl4(OH2) → HfCl4⁻ + H2O (X = Cl)", "ωB97M-V": -0.53, "PBE0-D3(BJ)": -0.53, "r²SCAN-D4": -0.5, "B2GP-PLYP-D3(BJ)": -0.43, "CCSD(T)": -0.51}, {"member": "e⁻ + Hf(OMe)4(OH2) → Hf(OMe)4⁻ + H2O (X = OMe, methoxo)", "ωB97M-V": 1.21, "PBE0-D3(BJ)": 1.08, "r²SCAN-D4": 1.05, "B2GP-PLYP-D3(BJ)": 1.24}], "agreement": {"margin": 0.05, "all methods": {"on_each_member's_sign": {"agree": 3, "disagree": 0}, "on_each_pair's_order": {"agree": 3, "disagree": 0}}, "PBE0-D3(BJ) against ωB97M-V": {"on_each_member's_sign": {"agree": 3, "disagree": 0}, "on_each_pair's_order": {"agree": 3, "disagree": 0}, "mean_difference": -0.0733, "mean_absolute_difference_as_percent_of_the_mean_size": 10.4, "mean_absolute_difference_in_changes_between_members_as_percent_of_their_mean_size": 7.5}, "r²SCAN-D4 against ωB97M-V": {"on_each_member's_sign": {"agree": 3, "disagree": 0}, "on_each_pair's_order": {"agree": 3, "disagree": 0}, "mean_difference": -0.0633, "mean_absolute_difference_as_percent_of_the_mean_size": 11.8, "mean_absolute_difference_in_changes_between_members_as_percent_of_their_mean_size": 10.9}, "B2GP-PLYP-D3(BJ) against ωB97M-V": {"on_each_member's_sign": {"agree": 3, "disagree": 0}, "on_each_pair's_order": {"agree": 3, "disagree": 0}, "mean_difference": 0.04, "mean_absolute_difference_as_percent_of_the_mean_size": 6.6, "mean_absolute_difference_in_changes_between_members_as_percent_of_their_mean_size": 6.3}, "CCSD(T) against ωB97M-V": {"on_each_member's_sign": {"agree": 2, "disagree": 0}, "on_each_pair's_order": {"agree": 1, "disagree": 0}, "mean_difference": -0.01, "mean_absolute_difference_as_percent_of_the_mean_size": 6.7, "mean_absolute_difference_in_changes_between_members_as_percent_of_their_mean_size": 6.7}}}]}